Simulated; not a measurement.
{"formula": "ZnGa2S4", "space_group": "I-4", "property": "relaxed structure and ground state", "method": {"name": "r²SCAN", "program": "dft", "in_general": "The crystal is relaxed with density functional theory in a plane-wave PAW code, using r²SCAN, a meta-GGA functional, with spin. DFT starts from a learned potential's guess (PET-MAD or PET-OMat) where that lies near the starting structure, and from the starting structure too where the guess goes far. A few collinear magnetic orders are tried wherever a moment survives, and the relaxation keeps the starting symmetry unless such an order lowers it. All this is at 0 K, for perfectly ordered crystals, without zero-point energy, spin–orbit coupling, a Hubbard U or long-range dispersion forces."}, "values": {"volume_Å3_per_atom": 20.95, "density_g_per_cm3": 3.77, "formation_energy_eV_per_atom": -0.891, "cohesive_energy_eV_per_atom": 3.6, "band_gap_eV": 2.93, "least_direct_gap_eV": 2.93, "magnetic_order": "none"}, "structure": {"cell": {"a": 5.311, "c": 10.399}, "sites": [["Zn", "2a", 0, 0, 0], ["Ga", "2b", 0, 0, 0.5], ["Ga", "2c", 0, 0.5, 0.25], ["S", "8g", 0.241, 0.2503, 0.6301]], "relaxed_in": "r²SCAN", "starting_structure": "a calculated one from the Materials Project", "before_relaxation": {"space_group": "I-4", "cell": {"a": 5.309, "c": 10.415}, "sites": [["Zn", "2a", 0, 0, 0], ["Ga", "2b", 0, 0, 0.5], ["Ga", "2c", 0, 0.5, 0.25], ["S", "8g", 0.2409, 0.2506, 0.6301]]}}, "notes_on_the_results": {"notes": ["Relaxed ZnGa₂S₄: space group I-4, 7 atoms in the primitive cell, 20.95 Å³ per atom, 3.77 g/cm³", "Neighbours: Zn has 4 S at 2.34 Å [ZnS₄ tetrahedron]. Ga1 has 4 S at 2.29 Å [GaS₄ tetrahedron]. Ga2 has 4 S at 2.28 Å [GaS₄ tetrahedron, angles 107 to 114°]. S has 2 Ga at 2.28 and 2.29 Å and 1 Zn at 2.34 Å. The shortest Zn–Ga distance is 3.72 Å and Ga–Ga 3.72 Å.", "Formation energy: −0.891 eV per atom, from hcp Zn (space group P6_3/mmc), α-Ga (space group Cmce) and orthorhombic S₈ (space group Fddd).", "Magnetism: no moments survive from a start with parallel spins.", "Band gap (r²SCAN): 2.93 eV, direct, at Γ."]}, "run_times": {"this_calculation": ["r²SCAN single point, 2 runs (7 atoms): 9 s (75 k-points, spin-polarised) and 10 s (245 k-points) on 4 vCPUs (AMD EPYC).", "r²SCAN relaxation (7 atoms, 75 k-points, 3 steps): 9 s on 4 vCPUs (AMD EPYC).", "r²SCAN single point with band energies, 3 runs (7 atoms, 75 k-points): from 6 s (bands at 28 k-points) to 12 s (bands at 80 k-points) on 4 vCPUs (AMD EPYC), summing to 24 s.", "Together these used 3.5 vCPU-minutes."]}}